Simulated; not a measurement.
{"formula": "Tb3Cu3Sb4", "space_group": "I-43d", "property": "surface energy and band edges", "of": {"face": "(1 1 0)", "termination": "half a plane of Sb, with TbCu at 0.85 Å beneath it as cut"}, "method": {"name": "r²SCAN on a slab, with HSE06 for the band edges that are marked so", "program": "our DFT code", "known_error": "In our tests on ten faces, ionisation energies were on average 0.4 eV off in HSE06 and 0.8 in r²SCAN, and up to 1.1 and 1.7 too low (MgO), and seven faces' affinities 0.3 and 0.4 eV off on average, and up to 0.9 and 1.2; the surface energy is untested."}, "notes": ["The band edges are the crystal's own, and leave out the face's states in the gap.", "The cut leaves half of one plane on each side, and a face that ends in a whole plane can have very different values.", "The cut breaks 18.6 Tb–Sb (3.26 to 3.36 Å) and 6.2 Cu–Sb (2.65 Å) bonds per nm², besides 6.2 Tb–Cu (2.93 Å) contacts, for the two new faces together.", "The band edges leave out the 4f levels of Tb, which may really lie in the gap and set the ionisation energy or the affinity.", "The slab is bare and stoichiometric. A learned potential (PET-OMat) chose its cut and starting positions, from which r²SCAN relaxed it, with its middle held. A reconstruction may have been missed.", "The remaining notes are on the crystal's structure and ground state.", "Tb is calculated as trivalent, with its 4f electrons held in the core, so their moment and levels are left out. Its PAW file is pslibrary's, regenerated with an added f projector that was set by agreement with VASP.", "With spin–orbit coupling a gap in r²SCAN is usually too narrow, so it needn't be nearer the real one than the gap without.", "The ground state's values with spin–orbit coupling are our DFT code's without it, plus the changes that VASP finds in r²SCAN, since our DFT code can't add it with our PAW files that hold 4f electrons in the core."], "caution": "The crystal's structure or ground state is in some doubt; see the notes after the results.", "structure": {"cell": {"a": 9.564}, "sites": [["Tb", "12a", 0.375, 0, 0.25], ["Cu", "12b", 0.875, 0, 0.25], ["Sb", "16c", 0.0787, 0.0787, 0.0787]], "relaxed_in": "r²SCAN", "starting_structure": "a calculated one from the Materials Project", "slab": {"atoms": 60, "thickness_A": 20.3, "surface_cell": {"a": 8.28, "b": 8.28, "gamma": 109.5}}}, "values": {"surface_energy_J_per_m2": 1.14, "ionisation_energy_eV": 4.78, "electron_affinity_eV": 4.36, "ionisation_energy_hse06_eV": 4.92, "electron_affinity_hse06_eV": 4.34, "gap_at_face_eV": 0.24, "filled_surface_states_above_valence_top_eV": 0.17, "tensile_surface_stress_averaged_over_directions_N_per_m": 1.5, "outer_atoms_move_out_from_slab_middle_A": {"Sb": -0.06}}, "ground_state": {"method": "r²SCAN", "program": "our DFT code", "energy_above_hull_meV_per_atom": 0, "magnetic_order_without_4f_moments": "none"}, "notes_on_the_results": {"notes": ["The values leave out spin–orbit coupling, which takes the crystal's gap from 0.41 to 0.31 eV, and can move both band edges.", "Another cut of this face gives 1.1 J/m².", "The remaining notes are on the crystal's structure and ground state.", "The ground state's band edges weren't searched for again with spin–orbit coupling, so its gap with that may be too wide.", "Without spin–orbit coupling, a narrow gap in r²SCAN of a compound of Sb, Te, Hg or Tl can be too wide as well as too narrow."]}, "run_times": {"this_property": ["The learned potential PET-OMat, first guess at the structure, which DFT may not use (20 atoms): 7 s on 4 vCPUs (Intel Xeon).", "The learned potential PET-OMat, screening and relaxations of candidate slabs, 3 runs (at most 128 atoms): from 71 s (1 face) to 2.9 min (7 faces) on 16 vCPUs (Intel Xeon), summing to 5.4 min.", "Our DFT code, r²SCAN single point, 28 runs: from 30 s (60 atoms, 9 k-points, cell with vacuum) to 20 min (100 atoms, 28 k-points, cell with vacuum) on 16 vCPUs, summing to 2.5 h.", "Our DFT code, r²SCAN single point, 4 runs: from 38 s (40 atoms, 4 k-points, cell with vacuum) to 1.9 min (20 atoms, 108 k-points) on 4 vCPUs (AMD EPYC), summing to 5.4 min.", "Our DFT code, r²SCAN relaxation in a fixed cell, 13 runs (cell with vacuum): from 28 s (40 atoms, 9 k-points, 5 steps) to 12 min (100 atoms, 15 k-points, 7 steps) on 16 vCPUs, summing to 50 min.", "Our DFT code, HSE06 single point with band energies (20 atoms, 32 k-points, bands at 1 k-point): 3.0 min on 16 vCPUs (AMD EPYC).", "Our DFT code, r²SCAN single point with band energies, 2 runs (20 atoms, bands at 1 k-point): 20 s (32 k-points) and 28 s (4×4×4 k-mesh) on 4 vCPUs (AMD EPYC).", "Our DFT code, r²SCAN single point with band energies, 4 runs (cell with vacuum): from 3.3 min (60 atoms, 16 k-points, bands at 20 k-points) to 19 min (100 atoms, 36 k-points, bands at 12 k-points) on 16 vCPUs, summing to 37 min.", "Our DFT code, HSE06 single point, 3 runs (cell with vacuum): from 99 min (60 atoms, 6 k-points) to 4.3 h (60 atoms, 9 k-points) on 32 vCPUs (Intel Xeon), summing to 8.5 h.", "Our DFT code, HSE06 single point (40 atoms, 4 k-points, cell with vacuum): 42 min on 16 vCPUs (AMD EPYC).", "Our DFT code, HSE06 single point, unfinished (60 atoms, 9 k-points, cell with vacuum): 5.0 h on 32 vCPUs (Intel Xeon).", "Together these used 510 vCPU-hours.", "These runs were for 8 cuts of its faces together."]}}